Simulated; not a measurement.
{"formula": "Nb2CoZn3", "space_group": "P6_3/mmc", "property": "altermagnetism and spin splitting", "method": {"name": "r²SCAN", "program": "dft", "known_error": "Its classing of a given order agreed with a second analysis for all 137 antiferromagnets in our tests, and r²SCAN overstated the largest splitting by 40% in the one metal that we set against photoemission (Yang et al., arXiv:2405.12575)."}, "notes": ["In the calculated order, spins are opposed in all of the Co–Co pairs at 4.08 Å and in none at 4.93 Å. The real crystal's pattern can be another.", "The remaining notes are on the crystal's structure and ground state.", "r²SCAN puts the magnetic metals Cr, Fe and Co too low in energy beside many of their compounds, so one that has been made can seem unstable, most of all where that element is among its competing phases.", "r²SCAN can give a metal moments that are too large, or that the real one lacks, and can choose the wrong order."], "values": {"is_altermagnet": true, "largest_spin_moment_within_a_sphere_μB": 1.68, "wave_type": "g", "mean_splitting_in_the_top_1_eV_of_filled_states_eV": 0.04, "mean_splitting_in_the_bottom_1_eV_of_empty_states_eV": 0.081, "largest_splitting_in_those_filled_states_eV": 0.555, "largest_spin_polarisation_of_a_current_percent": 0, "is_clearly_below_other_sorts_of_order": null, "best_other_order_less_best_altermagnet_meV_per_magnetic_atom": 10}, "structure": {"cell": {"a": 4.928, "c": 8.17}, "sites": [["Nb", "4f", "1/3", "2/3", 0.0615], ["Co", "2a", 0, 0, 0], ["Zn", "6h", 0.831, 0.662, 0.25]], "relaxed_in": "r²SCAN", "starting_structure": "a calculated one from the Alexandria database"}, "ground_state": {"method": "r²SCAN", "program": "dft", "energy_above_hull_meV_per_atom": 58, "magnetic_order": "antiferromagnetic"}, "notes_on_the_results": {"notes": ["It is an altermagnet, of g-wave type. No translation or inversion takes one spin's atoms to the other's, but a sixfold screw rotation does. So the two spins' bands are split, with a sign that changes across four surfaces through Γ. Of the orders that were searched, the best that isn't an altermagnet lies 10 meV per Co higher. That compares the best order of each sort on the structure and k-points of the search's rougher runs, and so leaves out what each gains by relaxing. An order that alternates from cell to cell is no altermagnet. For each of the 3 distinct ways to double the cell, the one that is most like this order was also run, with no atom moved from this order's own relaxed structure. The lowest of those, which alternates across the (001) planes, lies 12 meV per Co higher. The energy that is given for the best other order counts the lowest of the doubled cells too.", "The splittings leave out spin–orbit coupling, and are between each band and the same band of the other spin at its k-point. A mean splitting is over a mesh of 1,009 k-points that is skewed to keep off the planes where symmetry allows no splitting. The largest splitting found in the top 1 eV of the filled states is 0.56 eV, between −0.07 and +0.49 eV from the Fermi level, at a point near k = (0.4, 0.02, 0.3). Bands are paired in order of energy, which understates a splitting where they cross. By its symmetry, a current is unpolarised in every direction. Here k is in the reciprocal axes of the conventional cell."]}, "run_times": {"this_property": ["r²SCAN single point with band energies (12 atoms, 600 k-points, bands at 504 k-points, spin-polarised): 63 s on 16 vCPUs (Intel Xeon).", "r²SCAN single point, 4 runs (spin-polarised): from 25 s (12 atoms, 8×8×8 k-mesh) to 60 s (24 atoms, 256 k-points) on 16 vCPUs (Intel Xeon), summing to 2.9 min.", "Together these used 63 vCPU-minutes."]}}